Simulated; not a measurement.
{"formula": "LaGaGe2", "space_group": "P-3m1", "property": "relaxed structure and formation energy", "method": {"name": "r²SCAN", "program": "dft", "known_error": "On alloys and other crystals with few anions or none in our tests, it missed measured formation enthalpies by 0.05 eV per atom and volumes by 1.5% on average. Its competing phases and elements may have used any of our builds. Put on one zero, their energies agreed within 0.13 meV per atom in nine of ten, but about one magnetic run in fifty ended in another state."}, "notes": ["A learned potential took the relaxation's first steps, and DFT finished it. No distortion of lower symmetry was looked for, except any that an order of spins or orbitals brings, so the crystal may be unstable against one.", "The hull is built from a list of measured and predicted phases of these elements, in the same method. Most of those were relaxed by a learned potential and then loosely by DFT, which in a few left the potential's cell as it was.", "The states at the Fermi level are averaged over about 0.1 eV.", "A label such as Ge1 counts that element's sites, in the structure's order.", "The formation energy is relative to double hcp La, α-Ga and diamond Ge.", "Our list of phases has no other structure of this formula, so none was compared."], "structure": {"cell": {"a": 4.366, "c": 11.252}, "sites": [["La", "2c", 0, 0, 0.1907], ["Ga", "2d", "1/3", "2/3", 0.4103], ["Ge", "2d", "1/3", "2/3", 0.0163], ["Ge", "2d", "1/3", "2/3", 0.6377]], "relaxed_in": "r²SCAN", "before_relaxation": {"source": "a calculated one, made by putting other elements into a structure from the Materials Project or the Crystallography Open Database and relaxing it with the learned potential PET-OMat", "space_group": "P-3m1", "cell": {"a": 4.429, "c": 11.157}, "sites": [["La", "2c", 0, 0, 0.1902], ["Ga", "2d", "1/3", "2/3", 0.4106], ["Ge", "2d", "1/3", "2/3", 0.0176], ["Ge", "2d", "1/3", "2/3", 0.6424]]}}, "values": {"formation_energy_eV_per_atom": -0.58, "energy_above_hull_meV_per_atom": 64, "cohesive_energy_eV_per_atom": 4.21, "band_gap_eV": 0.0, "states_at_fermi_level_per_eV_per_atom": 0.53, "unenhanced_sommerfeld_coefficient_mJ_per_K2_per_mol_of_atoms": 1.24, "density_g_per_cm3": 6.33, "volume_Å3_per_atom": 23.22, "magnetic_order": "none", "dimensions_of_bonding": 3, "is_polar": false, "nearest_neighbours_Å": {"Ge–Ge": 2.55, "Ga–Ge": 2.56, "La–Ge": 3.18}, "neighbours": {"La": "9 Ge (3 at 3.18, 3 at 3.19 and 3 at 3.43 Å) and 3 Ga at 3.53 Å", "Ga": "4 Ge (1 at 2.56 and 3 at 2.58 Å), 3 Ga at 3.23 Å and 3 La at 3.53 Å", "Ge1": "3 Ge at 2.55 Å and 6 La (3 at 3.19 and 3 at 3.43 Å)", "Ge2": "4 Ga (1 at 2.56 and 3 at 2.58 Å) and 3 La at 3.18 Å"}, "lowest_mixture_of_other_formulas": [{"formula": "LaGaGe", "space_group": "P3m1", "share_of_atoms": 0.75, "formation_energy_eV_per_atom": -0.86, "structure_is_from": "Alexandria"}, {"formula": "Ge", "share_of_atoms": 0.25}], "energy_above_that_mixture_meV_per_atom": 64}, "notes_on_the_results": {"notes": ["No lower state came from starting with parallel or opposed spins."]}, "run_times": {"relaxation_and_ground_state": ["r²SCAN single point, 7 runs (8 atoms): from 9 s (54 k-points, spin-polarised) to 20 s (605 k-points) on 4 vCPUs, summing to 97 s.", "r²SCAN single point, 4 runs (16 atoms, 128 k-points, spin-polarised, light settings): 9 to 14 s each on 16 vCPUs (AMD EPYC), summing to 44 s.", "r²SCAN relaxation (8 atoms, 243 k-points, 5 steps): 13 s on 16 vCPUs (AMD EPYC).", "r²SCAN single point with band energies (8 atoms, 243 k-points, bands at 139 k-points): 9 s on 16 vCPUs (AMD EPYC).", "Together these used 24 vCPU-minutes."]}}